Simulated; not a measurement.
{"formula": "LiInS2", "space_group": "Pna2_1", "property": "relaxed structure and ground state", "method": {"name": "PBE", "program": "dft", "in_general": "The crystal is relaxed with density functional theory in a plane-wave PAW code, using PBE, a GGA functional, with spin. DFT starts from a learned potential's guess (PET-MAD or PET-OMat) where that lies near the starting structure, and from the starting structure too where the guess goes far. A few collinear magnetic orders are tried wherever a moment survives, and the relaxation keeps the starting symmetry unless such an order lowers it. All this is at 0 K, for perfectly ordered crystals, without zero-point energy, spin–orbit coupling, a Hubbard U or long-range dispersion forces."}, "structure": {"cell": {"a": 6.989, "b": 8.149, "c": 6.58}, "sites": [["Li", "4a", 0.086, 0.1242, 0], ["In", "4a", 0.0809, 0.6258, 0.0017], ["S", "4a", 0.0811, 0.6286, 0.3819], ["S", "4a", 0.0831, 0.1222, 0.3744]], "relaxed_in": "PBE", "starting_structure": "a measured one from the Crystallography Open Database", "before_relaxation": {"space_group": "Pna2_1", "cell": {"a": 6.887, "b": 8.05, "c": 6.474}, "sites": [["Li", "4a", 0.0912, 0.1121, 0], ["In", "4a", 0.0805, 0.6256, 0.0119], ["S", "4a", 0.0802, 0.6296, 0.3923], ["S", "4a", 0.0842, 0.1263, 0.3862]]}}, "values": {"volume_Å3_per_atom": 23.43, "density_g_per_cm3": 3.29, "formation_energy_eV_per_atom": -0.956, "band_gap_eV": 2.2, "least_direct_gap_eV": 2.2, "magnetic_order": "none"}, "measured": ["Measured at an unlisted temperature: a = 6.887 Å, b = 8.050 Å and c = 6.474 Å (Doklady Akademii Nauk SSSR 280, 398, 1985; COD 1508502). The relaxed volume is 4.4% larger. In the measured cell, the relaxed fractional coordinates put every atom within 0.12 Å of its measured place."], "notes_on_the_results": {"notes": ["Relaxed LiInS₂: space group Pna2_1, 16 atoms in the primitive cell, 23.43 Å³ per atom, 3.29 g/cm³", "Neighbours: Li has 4 S (2 at 2.45, 1 at 2.46 and 1 at 2.47 Å) [LiS₄ tetrahedron]. In has 4 S (2 at 2.49 and 2 at 2.50 Å) [InS₄ tetrahedron]. S1 has 2 Li at 2.45 Å and 2 In at 2.49 and 2.50 Å. S2 has 2 Li at 2.46 and 2.47 Å and 2 In at 2.49 and 2.50 Å.", "Formation energy: −0.956 eV per atom, from bcc Li (space group Im-3m), tetragonal In (space group I4/mmm) and orthorhombic S₈ (space group Fddd).", "Magnetism: no moments survive from a start with parallel spins.", "Band gap (PBE): 2.20 eV, direct, at Γ."]}, "run_times": {"this_calculation": ["PBE single point, 2 runs (16 atoms): 11 s (36 k-points, spin-polarised) and 37 s (120 k-points) on 4 vCPUs.", "PBE relaxation (16 atoms, 36 k-points, 5 steps): 35 s on 4 vCPUs (Intel Xeon).", "PBE single point with band energies (16 atoms, 36 k-points, bands at 66 k-points): 8 s on 16 vCPUs (AMD EPYC).", "PBE single point with band energies (16 atoms, 36 k-points, bands at 4 k-points): 17 s on 4 vCPUs (Intel Xeon).", "Together these used 8.8 vCPU-minutes."]}}